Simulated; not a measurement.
{"formula": "HfTi4Ir5", "space_group": "P4/mmm", "property": "electric field gradients and quadrupole couplings", "method": {"name": "r²SCAN", "program": "dft", "known_error": "In our tests on 74 crystals, 83 quadrupole couplings of various elements lay typically 10% from the measured ones, and within 25% four times in five, though small ones can be far off."}, "notes": ["Spin–orbit coupling is left out, which can move the gradients at and beside Hf and Ir. In our tests it moved some heavy elements' by next to nothing, and Bi's in Bi₂Se₃ by over half."], "caution": "Some of these results are doubtful; see the notes after them.", "values": {"sites": null}, "structure": {"cell": {"a": 2.963, "c": 17.451}, "sites": [["Hf", "1a", 0, 0, 0], ["Ti", "2g", 0, 0, 0.2055], ["Ti", "2g", 0, 0, 0.4014], ["Ir", "1d", 0.5, 0.5, 0.5], ["Ir", "2h", 0.5, 0.5, 0.1137], ["Ir", "2h", 0.5, 0.5, 0.3003]], "relaxed_in": "r²SCAN", "starting_structure": "a calculated one from the Alexandria database"}, "ground_state": {"method": "r²SCAN", "program": "dft", "energy_above_hull_meV_per_atom": 43, "magnetic_order": "none"}, "notes_on_the_results": {"notes": ["The gradients are for atoms at rest. Vzz is the tensor's principal value of largest size, in 10²¹ V/m², and η its asymmetry. C_Q is the size of eQVzz/h, for ¹⁹¹Ir, which has spin 3/2 and Q = +816 mb (Stone, IAEA, INDC(NDS)-0833, 2021). A site's number counts its element's sites in the structure's order. None is given as a value, since a gradient at Ir didn't settle.", "At Ir1, Vzz = +10.6 along c and η = 0, so ¹⁹¹Ir has C_Q = 210 MHz and its NQR line at 105 MHz.", "The gradient at Ir2 didn't settle, since its Vzz of about +0.49 changes by 0.22 on a coarser mesh of k-points.", "At Ir3, Vzz = +1.79 along c and η = 0, so ¹⁹¹Ir has C_Q = 35.3 MHz and its NQR line at 17.6 MHz.", "By Löwdin's projections, Ir1's d orbitals hold 8.01 electrons, and dxy + dx²−y² − (dxz + dyz)/2 − dz² is −0.11, with z along the axis of Vzz; Ir3's d orbitals hold 7.99 electrons, and dxy + dx²−y² − (dxz + dyz)/2 − dz² is −0.08, with z along the axis of Vzz. These counts move charge from anions to cations, so they compare only between sites with like neighbours, and to about 0.03 electron. A positive imbalance makes Vzz more positive, but uneven p orbitals, which aren't counted, often outweigh it.", "Vzz at other sites: Hf −9.50, Ti1 +1.00, Ti2 −0.35.", "At another element's site that isn't called unsure, a coarser mesh of k-points may change the gradient by up to a quarter, or by 0.04 × 10²¹ V/m² where it is small."]}, "run_times": {"this_property": ["r²SCAN single point with electric field gradients, 2 runs (10 atoms, 800 eV cutoff): 53 s (1,350 k-points) and 90 s (2,646 k-points) on 16 vCPUs (AMD EPYC).", "r²SCAN single point (10 atoms, 576 k-points): 31 s on 4 vCPUs (AMD EPYC).", "Together these used 40 vCPU-minutes."]}}